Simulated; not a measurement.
{"formula": "HfMnP", "space_group": "P-62m", "property": "altermagnetism and spin splitting", "method": {"name": "r²SCAN", "program": "dft", "known_error": "Its classing of a given order agreed with a second analysis for all 137 antiferromagnets in our tests, so it is as sure as the calculated order and structure."}, "notes": ["The values leave out spin–orbit coupling.", "The remaining notes are on the crystal's structure and ground state.", "A non-collinear magnetic order, of which none was calculated, may be lower.", "r²SCAN can give a metal moments that are too large, or that the real one lacks, and can choose the wrong order."], "caution": "The crystal's structure or ground state is in some doubt; see the notes after the results.", "values": {"is_altermagnet": false, "largest_spin_moment_within_a_sphere_μB": 2.6}, "structure": {"cell": {"a": 6.512, "c": 3.542}, "sites": [["Hf", "3f", 0.4084, 0, 0], ["Mn", "3g", 0.7543, 0, 0.5], ["P", "1a", 0, 0, 0], ["P", "2d", "1/3", "2/3", 0.5]], "relaxed_in": "r²SCAN", "starting_structure": "a calculated one from the Open Quantum Materials Database"}, "ground_state": {"method": "r²SCAN", "program": "dft", "energy_above_hull_meV_per_atom": 39, "magnetic_order": "antiferromagnetic", "kind_of_order_is_decided_in_this_method": false}, "notes_on_the_results": {"notes": ["In the calculated order, spins are opposed in 2/3 of the Mn–Mn pairs at 2.77 Å and in none at 3.54 Å. The real crystal's pattern can be another.", "It isn't an altermagnet, since a translation takes one spin's atoms to the other's, which makes the two spins' bands the same at every k-point. None of the orders that were searched is one.", "The remaining notes are on the crystal's structure and ground state.", "The crystal lies 39 meV per atom above another structure of this formula, one from the Materials Project in space group Pnma.", "The magnetic order is undecided, since the lowest states are too close to rank with confidence.", "In its magnetic order, a distortion shifts atoms by up to 0.01 Å, which is averaged out in the structure that is given."]}}